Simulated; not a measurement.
{"title": "On bare bixbyite Y₂O₃(111), BBr₃ hands one Br to one Y atom, while the rest of it bonds to an O atom", "sort": "barrier of a ligand's transfer to an oxide", "process": "A model of a step in thermal atomic layer etching. Materials and reagents are varied systematically, so this pair needn't be a known or workable etch.", "equation": "O* + BBr₃ → O–BBr₂* + Br*", "notation": "A star marks what is bound to the surface. Each gas is the one written molecule, though some would condense or form dimers, as those of Al and Ga do strongly.", "surface": "bare bixbyite Y₂O₃(111). The reacting atom is one of the top Y atoms, chosen for its low coordination. It starts with 5 O as neighbours. Only paths that hand the ligand to that atom were searched.", "series": [{"series": "On oxides, BBr₃ hands one Br to a metal atom, while the rest of it bonds to an O atom", "what_changes": "the surface", "here": "bare bixbyite Y₂O₃(111)"}, {"series": "On the (111) face of a bixbyite oxide, BBr₃ hands one Br to a metal atom, while the rest of it bonds to an O atom", "what_changes": "the compound", "here": "Y₂O₃"}], "method": {"slab": "The slab was cut from the bulk crystal, with 3 trilayers, of which the lowest is held. Its back is bare and relaxed. For this record DFT relaxed all but the 40 held atoms of the slab's 120 (Y₄₈O₇₂), in a periodic cell of 14.97 by 14.97 Å at 120° (1.94 nm²) that is 22.5 Å high.", "dft": "Plane-wave PAW DFT, with a cutoff of 540 eV (around which the plane waves fade out), the Γ point alone, Gaussian smearing of 0.02 eV and a dipole correction. Each gas is one molecule in a box, at the same cutoff. Structures were converged on r²SCAN+rVV10's own forces, to 0.03 eV/Å unless a doubt says otherwise, by our optimiser, in which a learned potential only chooses the next point. Each energy is then a single point with a search for lower electronic states, magnetic ones included. The values in HSE06-D3(BJ), rev-vdW-DF2, RPBE and ωB97M-V are such single points on r²SCAN+rVV10's structures, and not those methods' own minima or saddles. RPBE has no dispersion term, so can put a state that dispersion binds, as it does a large adsorbed molecule, far too high.", "search": "Paths were searched with the potential PET-MAD (PET-MAD-S 1.6, learned from r²SCAN without spin), with D3(BJ) added. From 24 choices of reacting atoms it relaxed 160 poses with the bonds half made, tried to climb from 7 of them to saddles, and drove the bonds from 52 other starts, and found 28 paths, repeats included. The choices were of these sorts: B goes to a bridging O of the same Y atom; B goes to a bridging O that isn't bonded to that Y atom. One of the lowest paths was then tried in DFT. A lower path, or another reaction altogether, may exist. Any barrier between the gas and the path's start wasn't searched for in DFT.", "warnings": "The optimiser's points go through the program's interface for dynamics, which can warn of a trajectory's energy whenever the search jumps to an unrelated structure. A real change of electronic state at a given structure shows against its single point, and is then listed as a doubt."}, "known_errors": ["This sort of step hasn't been checked against measurements on surfaces.", "A search with twice the effort and another seed led DFT to a highest saddle or a product over 0.1 eV lower in 8 of 28 repeated cases (by up to 1.19 eV), and to another sort of outcome in 3. On bare oxides alone, it found a lower one in 4 of 7. A finer k-mesh changed 14 cases' energies by 0.003 eV on average (0.4% of their mean size), and by at most 0.01.", "Molecules and crystals passed our check of the changes between like cases, against measured or tabulated enthalpies, which include the vibrations that these energies lack. r²SCAN+rVV10's mean errors, with their shares of the enthalpies' mean size, were 0.17 eV (5%) for 19 sublimations of halides, 0.10 eV (9%) for 13 gaseous dimers and adducts, 0.31 eV (33%) for 9 gas reactions that each exchange two to four F for Cl (half of it from InF₃ alone) and 0.33 eV (35%) for 4 reactions that form gaseous acetylacetonates. In the first two groups its values mostly lie above the enthalpies. On r²SCAN+rVV10's structures the four shares were 4, 8, 50 and 52% in HSE06-D3(BJ); 11, 10, 39 and 46% in rev-vdW-DF2; 43, 42, 41 and 53% in RPBE; 4, 5, 35 and 24% in ωB97M-V.", "Energies are electronic ones, extrapolated to no smearing, with no zero-point, thermal or entropy terms and no spin–orbit coupling. They hold for this slab and coverage, and the slab's size wasn't varied for this case.", "Products in which the halogen has also taken the site of one of the surface's O weren't sought, so the series leave out the few that turned up. "], "doubts": ["Some of these results are doubtful; see the notes after them."], "reacting_bonds": {"site_and_mechanism": "B goes to a bridging O of the same Y atom", "bonds_to_form": ["Br123–Y106", "B121–O115"], "bonds_to_break": ["B121–Br123"], "bonds_free_to_break_or_stay": ["O115–Y106"]}, "outcome": "No saddle was found, and the barrier is unknown. The atoms were dragged into the product's bonding, and fell out of it when they were let go.", "values": [{"quantity": "barrier", "definition": "No saddle was found, in r²SCAN+rVV10. The other methods didn't test that.", "eV": null}, {"quantity": "reaction energy to the lowest product found", "definition": "The same equation's energy, to the lowest product of a separate search over sites and conformers, which a learned potential proposed and DFT relaxed. No path to that product was calculated. This case's series take this value. Its route or site: B goes to a bridging O of the same Y atom. In it Y106 is bonded to O109, O80, O111, O88, O115 and Br122; O115 is bonded to B121, Y106, Y98 and Y103; B121 is bonded to O115, Br124 and Br122; Br123 is bonded to Y103, Y99 and Y97. In that product the ligand is mainly on another metal atom than the reacting one.", "eV": {"r²SCAN+rVV10": -4.46, "HSE06-D3(BJ)": -4.71, "rev-vdW-DF2": -4.02, "RPBE": -3.05, "ωB97M-V": -4.62}, "agreement": "The slab's 4 methods with dispersion agree on the sign, and span 0.69 eV, or 15% of r²SCAN+rVV10's value. RPBE, without dispersion, has the same sign as r²SCAN+rVV10."}], "states": {"about": "All of these are r²SCAN+rVV10's, unless a key names another method. An atom's number is its place in the cell, and a bonded neighbour is any atom within about 1.3 times the sum of the covalent radii, which at a saddle can be a mere contact. Energies count from the surface before the step, with any arriving gas far away. Stiff vibrations are the harmonic ones above 1300 cm⁻¹, of the atoms around the reacting bonds alone. A slab's gap and edges are those of the whole thin slab at its k-points, surface states and underside included, so they aren't the material's own. Where a molecule has no bound empty level, its LUMO is a state of its box. The dipole is the whole cell's, and is positive where its positive end is on top.", "in_order": [{"state": "the surface before the step", "is": "a minimum", "lengths_Å": {"O115–Y106": 2.18}, "bonded_neighbours_Å": {"Y106": "O115 2.18, O80 2.20, O111 2.24, O109 2.24, O88 2.40", "O115": "Y106 2.18, Y103 2.23, Y98 2.23"}, "bader_charges_e": {"Y106": 2.19, "O115": -1.46}, "gap_eV": {"r²SCAN+rVV10": 3.51, "HSE06-D3(BJ)": 4.38}, "band_edges_from_the_vacuum_eV": {"r²SCAN+rVV10": {"highest_filled": -5.7, "lowest_empty": -2.19}, "HSE06-D3(BJ)": {"highest_filled": -6.37, "lowest_empty": -1.99}}, "dipole_e_Å": 0.0}, {"state": "the arriving gas", "is": "a molecule of BBr₃", "lengths_Å": {"B121–Br123": 1.9}, "bonded_neighbours_Å": {"B121": "Br124 1.90, Br122 1.90, Br123 1.90", "Br123": "B121 1.90"}, "bader_charges_e": {"B121": 1.73, "Br123": -0.58}, "homo_lumo_gap_eV": {"r²SCAN+rVV10": 4.63, "HSE06-D3(BJ)": 5.41}}, {"state": "the path's start", "is": "a minimum", "energy_eV": -4.46, "lengths_Å": {"Br123–Y106": 4.63, "B121–O115": 1.32, "B121–Br123": 4.3, "O115–Y106": 2.49}, "stiff_vibrations_per_cm": [1379], "bonded_neighbours_Å": {"Y106": "O109 2.13, O80 2.19, O111 2.22, O88 2.29, O115 2.49, Br124 3.14", "O115": "B121 1.32, Y106 2.49, Y98 2.52, Y103 2.55", "B121": "O115 1.32, Br122 1.92, Br124 1.97", "Br123": "Y103 3.01, Y99 3.05, Y97 3.13"}, "bader_charges_e": {"Y106": 2.18, "O115": -1.61, "B121": 1.99, "Br123": -0.79, "sum over the atoms from the gas": -0.02}, "gap_eV": {"r²SCAN+rVV10": 3.54, "HSE06-D3(BJ)": 4.41}, "dipole_e_Å": -0.42, "other_bonds_since_the_reactants": "Y97–Br123, Y99–Br123, Y103–Br123 and Y106–Br124 formed"}, {"state": "the path's end", "is": "no minimum, but the point to which the atoms were dragged", "energy_eV": -3.99, "lengths_Å": {"Br123–Y106": 3.46, "B121–O115": 1.32, "B121–Br123": 3.46, "O115–Y106": 2.47}, "other_bonds_since_the_reactants": "Y99–Br123, Y103–Br123 and Y106–Br124 formed"}]}, "structures": {"about": "Positions in Å of the reacting groups and the atoms that hold them, with the vacuum along +z. The minima and saddles are r²SCAN+rVV10's. The slab is periodic in its plane, so two bonded atoms may be printed a cell apart.", "the path's start": "O80 9.26 3.40 11.07; O88 9.57 0.90 12.41; Y97 9.66 -3.38 12.88; Y98 13.45 3.11 12.95; Y99 7.49 -0.02 13.11; Y103 11.49 0.00 13.27; Y106 9.21 3.01 13.23; O109 7.25 2.21 13.50; O111 9.38 5.19 13.57; O115 11.40 2.37 14.21; B121 11.33 2.64 15.49; Br122 12.84 2.92 16.64; Br123 9.45 -1.21 15.12; Br124 9.55 2.74 16.34"}, "notes_on_the_results": {"doubts": ["The path's start is a minimum at -4.46 eV in r²SCAN+rVV10, in which B121–Br123 parted already. No saddle was located for that, and the path covers only the way on from there."]}, "run_times": ["search for a molecule's low forms with the learned potential OrbMol-v2 (4 atoms): 11 s on 8 vCPUs (AMD EPYC).", "search for the step's paths with the learned potential PET-MAD and D3(BJ) (124 atoms): 5,308 s on 16 vCPUs (AMD EPYC).", "r²SCAN+rVV10 relaxation, with the learned potential PET-MAD choosing the steps, 3 runs (120 to 124 atoms): 53 to 231 s each on 16 vCPUs (AMD EPYC, Intel Xeon, Intel Xeon Platinum 8488C).", "r²SCAN+rVV10 single point, with a search for lower electronic states, 5 runs (120 to 124 atoms): 82 to 206 s each on 16 vCPUs (AMD EPYC, AMD EPYC 9755, Intel Xeon 6975P-C).", "r²SCAN+rVV10 relaxation of a molecule in the DFT code, with the learned potential PET-MAD choosing the steps (4 atoms): 33 s on 8 vCPUs (AMD EPYC).", "r²SCAN+rVV10 single point of a molecule in the DFT code, with a search for lower electronic states (4 atoms): 36 s on 8 vCPUs (AMD EPYC).", "r²SCAN+rVV10 search for saddles and their ends in the DFT code, with the learned potential PET-MAD choosing the steps (124 atoms): 810 s on 16 vCPUs (AMD EPYC).", "search for the lowest product with the learned potential PET-MAD and D3(BJ) (124 atoms): 492 s on 16 vCPUs (AMD EPYC).", "rev-vdW-DF2 single point, with a search for lower electronic states, 3 runs (120 to 124 atoms): 73 to 105 s each on 16 vCPUs (AMD EPYC, AMD EPYC 9755, Intel Xeon 6975P-C).", "RPBE single point, with a search for lower electronic states, 3 runs (120 to 124 atoms): 39 to 83 s each on 16 vCPUs (AMD EPYC, AMD EPYC 9755).", "HSE06-D3(BJ) single point, with a search for lower electronic states, 3 runs (120 to 124 atoms): 19 to 26 s each on one H100.", "ωB97M-V single point, with a search for lower electronic states, 3 runs (120 to 124 atoms): 43 to 54 s each on one H100.", "rev-vdW-DF2 single point of a molecule in the DFT code, with a search for lower electronic states (4 atoms): 14 s on 8 vCPUs (AMD EPYC).", "RPBE single point of a molecule in the DFT code, with a search for lower electronic states (4 atoms): 9 s on 8 vCPUs (AMD EPYC).", "HSE06-D3(BJ) single point of a molecule in the DFT code, with a search for lower electronic states (4 atoms): 16 s on 8 vCPUs (AMD EPYC).", "ωB97M-V single point of a molecule in the DFT code, with a search for lower electronic states (4 atoms): 49 s on 8 vCPUs (AMD EPYC).", "r²SCAN+rVV10 force constants by finite differences in the DFT code (4 atoms): 62 s on 8 vCPUs (AMD EPYC).", "r²SCAN+rVV10 force constants by finite differences in the DFT code, 2 runs (120 to 124 atoms): 431 to 1,331 s each on 16 vCPUs (AMD EPYC, AMD EPYC 9755)."]}